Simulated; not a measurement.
{"formula": "Nb6Zn7", "space_group": "R-3m", "property": "surface energy and work function", "of": {"face": "(1 0 -1 1)", "terminations": ["Nb, with Zn at 0.27 Å beneath it as cut", "Nb, with 2 Zn at 0.31 Å beneath it as cut"]}, "method": {"name": "r²SCAN on a slab", "program": "dft", "known_error": "In our r²SCAN tests, work functions were 0.2 eV too low on average and up to 0.7 (37 faces of 16 crystals), and five elements' mean surface energies within 21% of measurement; compounds' are untested."}, "notes": ["The surface stress is rough: in our test on one face of a metal, it went from 0.8 to 1.9 N/m with the mesh and the thickness.", "The slab's two sides differ, so its energy and stress are their means, and any pair of numbers is in the order of the terminations.", "The slab is bare and stoichiometric. A learned potential (PET-OMat) chose its cut and starting positions, from which r²SCAN relaxed it, with its middle held. A reconstruction may have been missed, and no other thickness was tried."], "values": {"mean_surface_energy_J_per_m2": 2.19, "work_function_eV": [4.04, 4.25], "mean_tensile_surface_stress_averaged_over_directions_N_per_m": 1.8, "outer_atoms_move_out_from_slab_middle_A": [{"Nb": -0.25}, {"Nb": -0.38}]}, "structure": {"cell": {"a": 5.049, "c": 27.27}, "sites": [["Nb", "6c", 0, 0, 0.1648], ["Nb", "6c", 0, 0, 0.3508], ["Nb", "6c", 0, 0, 0.4554], ["Zn", "3a", 0, 0, 0], ["Zn", "18h", 0.1641, 0.8359, 0.7419]], "relaxed_in": "r²SCAN", "starting_structure": "a calculated one from the Materials Project", "slab": {"atoms": 39, "thickness_A": 13.0, "surface_cell": {"a": 5.05, "b": 9.55, "gamma": 105.3}}}, "ground_state": {"method": "r²SCAN", "program": "dft", "energy_above_hull_meV_per_atom": 0, "magnetic_order": "none"}, "notes_on_the_results": {"notes": ["The cut breaks 32.3 Nb–Zn (2.83 to 2.98 Å), 17.2 Nb–Nb (2.92 to 3.18 Å) and 10.8 Zn–Zn (2.49 to 2.56 Å) bonds per nm², for the two new faces together.", "Another cut of this face gives 2.21 J/m², as the mean of its two sides.", "Another cut of this face gives 2.22 J/m²."]}, "run_times": {"this_property": ["The learned potential PET-OMat, first guess at the structure, which DFT may not use (13 atoms): 11 s on 4 vCPUs (Intel Xeon).", "The learned potential PET-OMat, screening and relaxations of candidate slabs, 3 runs (at most 112 atoms): from 57 s (1 face) to 3.9 min (13 faces) on 16 vCPUs, summing to 6.2 min.", "r²SCAN relaxation in a fixed cell (26 atoms, 64 k-points, cell with vacuum, 6 steps): 48 s on 4 vCPUs (Intel Xeon 6975P-C).", "r²SCAN relaxation in a fixed cell, 4 runs (cell with vacuum): from 54 s (39 atoms, 32 k-points, 6 steps) to 4.8 min (78 atoms, 16 k-points, 8 steps) on 16 vCPUs (AMD EPYC), summing to 9.4 min.", "r²SCAN single point, 4 runs: from 45 s (26 atoms, 121 k-points, cell with vacuum) to 3.1 min (13 atoms, 1,056 k-points) on 4 vCPUs, summing to 6.3 min.", "r²SCAN single point, 5 runs: from 33 s (39 atoms, 66 k-points, cell with vacuum) to 3.9 min (78 atoms, 36 k-points, cell with vacuum) on 16 vCPUs, summing to 10 min.", "Together these used 7.4 vCPU-hours.", "These runs were for 5 cuts of its faces together."]}}